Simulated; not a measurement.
{"property": "core-level binding energies and their shifts (XPS)", "surface": "bare anatase TiO₂(101)", "species": "What this step leaves on the surface.", "step": "Dissociative adsorption, on bare anatase TiO₂(101): HfCl₄ dissociates at its bond to Cl", "equation": "HfCl₄ → HfCl₃* + Cl*", "notation": "A star marks what is bound to the surface.", "molecules": ["HfCl₄, hafnium tetrachloride"], "structure_from": "r²SCAN+rVV10 in our DFT code relaxed it, after a search with a learned potential. In that functional the step's energy is -2.17 eV, where a negative one is downhill. That doesn't show that the step occurs, and the product may have lower forms.", "series": ["Core levels after a step on several surfaces: HfCl₄ dissociates at its bond to Cl, changing the surface", "Core levels after a step on bare anatase TiO₂(101): MCl₄ dissociates at its bond to Cl, changing the central atom M", "Core levels after a step on bare anatase TiO₂(101): HfL₄ dissociates at its bond to L, changing the ligand L", "Core levels after a step on bare anatase TiO₂(101): HfCl₄ loses one Cl after another, the first as it arrives from the gas, changing the number of ligands already lost"], "slab": "The slab was cut from the bulk crystal, with 4 corrugated layers, of which the lowest is held. Its back is bare and relaxed. Here its cell has 96 O, 48 Ti, Hf and 4 Cl in all, on 1.16 nm², which makes 0.86 of the added species per nm².", "definition": "A binding energy is the energy that takes one electron out of that atom's core shell, with the other electrons relaxed and the nuclei held, as in the main line of an X-ray photoelectron spectrum (XPS). It counts from the clean face's vacuum level, with the substrate's own lines held where they are on the clean face, as spectra are aligned in practice. A measured spectrum counts from the sample's Fermi level, and so lies several eV lower, so it's the distances between the lines here, the substrate's included, that compare with one. A shift is this line less the other, so that a positive one is a higher binding energy. Its initial-state part is the change in the depth of the shell's Kohn–Sham level without a hole, and its final-state part is the rest, which is negative where the hole is better screened. Satellites, multiplets and vibrations are left out.", "method": "Plane-wave PAW DFT in VASP 6.6.1, in r²SCAN, HSE06 and PBEsol, all on that one structure, with a cutoff of 450 eV, real-space projectors, Gaussian smearing of 0.05 eV, the Γ point, and the Coulomb kernel cut off across the vacuum. The PAW files are O, Ti_sv, Hf_sv_GW and Cl_GW. Each energy is the difference of two self-consistent total energies, with and without the hole (ΔSCF). The hole is spherical and has no spin, and the rest of the core is frozen. The runs have no spin. The electron leaves the slab. Our own classical correction turns the thin slab, with a hole in every cell, into a thick solid with one hole. It treats the hole as a charge in a layered dielectric (after Komsa and Pasquarello, Phys. Rev. Lett. 110, 095505, 2013), whose permittivity is the slab's own answer to a field in r²SCAN. With a hole the bands' fillings are held, with few or no empty bands, so VASP's warnings of too few bands and of their order are expected. The energy is minimised until a step gains under 3 meV, or for at most 16 steps (twice, if those still gain over 30), in PBEsol from the ground state's orbitals, and then in each other functional from the last one's. That aims at the state which grows out of the ground state, though where the hole pulls an empty level down, electrons can drift into it. Charges are Bader's, from critic2, and count the hole's own. They're only a rough guide to a shift, since a hole makes its atom's basin swell, and the border between two atoms of one element moves easily. So a species' gain of Bader electrons overstates what the hole draws from the slab, most of all where its atom is bonded to the surface. A bond here is a distance within about 0.4 Å of the sum of two covalent radii.", "scale": "The calculation gives only differences, so each functional is made to match one measured line of each element, which no shift depends on: Hf 4f7/2 at 14.2 eV from the Fermi level in hafnium (as given by the X-Ray Data Booklet), with HSE06 made to match r²SCAN on HfCl4 gas instead; Cl 2p3/2 at 207.39 eV in HCl gas (as given by Beach, 1985); O 1s at 539.9 eV in H2O gas (as given by Ozaki et al., 2016); Ti 2p3/2 at 453.8 eV from the Fermi level in titanium (as given by the X-Ray Data Booklet), with HSE06 made to match r²SCAN on TiCl4 gas instead. ", "known_errors": "Our lab check was on OH, water and small molecules on oxides, half of them on TiO₂. r²SCAN missed 14 measured shifts between two lines of one element in one sample by 0.30 eV on average, or 11% of their mean size (HSE06 by 0.31 eV and PBEsol by 0.29 eV), and by 1.1 at most, and had the right sign in 14 of the 14 of 0.2 eV or more. It missed 4 distances between lines of unlike elements by 0.34 eV on average, or 0.16% (HSE06 by 0.26 eV and PBEsol by 0.53 eV), and by 0.5 at most. That met our own marks. It had no case like this one, with such a species on this sort of substrate, so these values' errors may be larger. A transition metal's own line in a compound is less sure: r²SCAN missed 6 measured shifts of Ti, Cr, Fe and Co between gases by 0.45 eV on average, or 18% (HSE06 by 0.30 eV). The scale of Hf and Ti is set in a metallic crystal, and carries over to other materials less well. On such scales r²SCAN's binding energies of gases were off from measurements by -0.1 to +0.1 eV for Sn, -1.2 to -0.3 eV for Ti, -1.1 to -0.3 eV for Cr, +0.3 to +0.4 eV for Fe and +0.2 to +0.9 eV for Co (at most 0.3%), and no other element was tested. A distance between such a line and another element's has that error too, and shifts between like compounds should be surer. On the molecules by which we chose the PAW files, r²SCAN's shifts differed on average from those of all-electron PySCF, whose whole core relaxes, by 0.04 eV for Hf (2%; 3 molecules; 0.25 eV in the final-state part alone), 0.09 eV for Cl (3%; 7 molecules; 0.03 eV in the final-state part alone), 0.03 eV for O (2%; 8 molecules; 0.05 eV in the final-state part alone) and 0.09 eV for Ti (3%; 3 molecules; 0.10 eV in the final-state part alone). In tests on a few insulators and semiconductors, a line moved by 0.03 eV on average and 0.16 at most with the holes twice as far apart, at the same coverage (21 holes, in PBEsol); by 0.03 eV on average and 0.10 at most with a thicker slab (9 holes, in PBEsol); by 0.01 eV on average and 0.08 at most with a finer k-mesh (15 holes, in PBEsol); by 0.03 eV on average and 0.13 at most with a cutoff of 600 eV and exact projectors (9 holes, in r²SCAN). Between our thin slabs of one compound, the distance of the substrate's own lines from each other varies by up to about 0.4 eV (0.7 in SrTiO₃). No shift of a surface species from a free molecule was checked against measurements, and such a one also has the error of the face's vacuum level. The lines are for this coverage, and include the field of the species in the other cells. In three PBEsol tests outside metals, a quarter of the coverage moved a line by 0.14 to 0.37 eV, or 14 to 27% of the species' change to the vacuum level. A line also depends on its structure: bonds 0.02 Å shorter moved one molecule's Hf 4f by 0.22 eV.", "substrate": {"about": "Its own lines are of a hole on one atom near the clean slab's middle, which is only 6 Å under its outermost atoms, moved by their initial-state shifts to the mean of that element's atoms there.", "binding_energy_eV": {"Ti 2p3/2": {"r²SCAN": 463.4, "HSE06": 463.7, "PBEsol": 462.98}, "O 1s": {"r²SCAN": 535.58, "HSE06": 535.64, "PBEsol": 535.67}}, "electronic_permittivity_in_the_slab's_middle_in_r²SCAN": 5.4, "change_of_the_vacuum_level_from_the_clean_face's_in_r²SCAN_eV": 0.9}, "lines": [{"line": "Hf 4f7/2", "atom": "Hf1", "which_is": "Hf in Cl3Hf, bonded to 3 Cl, and to 3 O of the surface", "atoms_like_it_with_itself": 1, "bond_lengths_ang": {"Cl": [2.34, 2.46, 2.61], "surface O": [2.02, 2.07, 2.27]}, "height_over_the_clean_face's_outermost_heavy_atom_ang": 1.1, "binding_energy_eV": {"r²SCAN": 22.49, "HSE06": 22.53, "PBEsol": 22.07}, "shifts": [{"from": "free HfCl4's Hf bonded to 4 Cl", "eV": {"r²SCAN": -1.78, "HSE06": -1.74, "PBEsol": -1.82}, "initial-state_part_in_r²SCAN_eV": -0.41, "final-state_part_in_r²SCAN_eV": -1.37}], "in_r²SCAN": {"bader_charge_without_and_with_the_hole_e": [2.51, 2.57], "species'_gain_of_bader_electrons_with_the_hole": 0.45, "correction_for_the_hole's_images_already_included_eV": 3.39}}, {"line": "Cl 2p3/2", "atom": "Cl2", "which_is": "Cl, bonded to Ti of the surface", "atoms_like_it_with_itself": 1, "bond_lengths_ang": {"surface Ti": [2.22]}, "height_over_the_clean_face's_outermost_heavy_atom_ang": 1.6, "binding_energy_eV": {"r²SCAN": 203.16, "HSE06": 203.19, "PBEsol": 203.23}, "shifts": [{"from": "free HfCl4's Cl bonded to Hf", "eV": {"r²SCAN": -2.97, "HSE06": -2.96, "PBEsol": -2.91}, "initial-state_part_in_r²SCAN_eV": -1.24, "final-state_part_in_r²SCAN_eV": -1.73}], "in_r²SCAN": {"bader_charge_without_and_with_the_hole_e": [-0.51, 0.1], "species'_gain_of_bader_electrons_with_the_hole": 0.33, "correction_for_the_hole's_images_already_included_eV": 3.35}}, {"line": "Cl 2p3/2", "atom": "Cl3", "which_is": "Cl in Cl3Hf, bonded to Hf, and to Ti of the surface", "atoms_like_it_with_itself": 2, "bond_lengths_ang": {"Hf": [2.61], "surface Ti": [2.5]}, "height_over_the_clean_face's_outermost_heavy_atom_ang": 1.7, "binding_energy_eV": {"r²SCAN": 203.73, "HSE06": 203.81, "PBEsol": 203.75}, "shifts": [{"from": "free HfCl4's Cl bonded to Hf", "eV": {"r²SCAN": -2.4, "HSE06": -2.34, "PBEsol": -2.38}, "initial-state_part_in_r²SCAN_eV": -0.88, "final-state_part_in_r²SCAN_eV": -1.52}], "in_r²SCAN": {"bader_charge_without_and_with_the_hole_e": [-0.62, 0.05], "species'_gain_of_bader_electrons_with_the_hole": 0.24, "range_of_the_like_atoms'_initial-state_shifts_from_this_one_eV": [0.0, 0.26], "correction_for_the_hole's_images_already_included_eV": 3.42}}, {"line": "Cl 2p3/2", "atom": "Cl4", "which_is": "Cl in Cl3Hf, bonded to Hf", "atoms_like_it_with_itself": 1, "bond_lengths_ang": {"Hf": [2.34]}, "height_over_the_clean_face's_outermost_heavy_atom_ang": 2.9, "binding_energy_eV": {"r²SCAN": 203.74, "HSE06": 203.78, "PBEsol": 203.78}, "shifts": [{"from": "free HfCl4's Cl bonded to Hf", "eV": {"r²SCAN": -2.39, "HSE06": -2.37, "PBEsol": -2.35}, "initial-state_part_in_r²SCAN_eV": -1.11, "final-state_part_in_r²SCAN_eV": -1.28}], "in_r²SCAN": {"bader_charge_without_and_with_the_hole_e": [-0.59, 0.11], "species'_gain_of_bader_electrons_with_the_hole": 0.26, "correction_for_the_hole's_images_already_included_eV": 3.61}}, {"line": "O 1s", "atom": "O5", "which_is": "surface O bonded to 3 Ti, and to Hf of the species", "atoms_like_it_with_itself": 1, "bond_lengths_ang": {"Ti": [1.98, 2.13, 2.22], "species Hf": [2.27]}, "height_over_the_clean_face's_outermost_heavy_atom_ang": -0.5, "binding_energy_eV": {"r²SCAN": 536.04, "HSE06": 536.14, "PBEsol": 536.1}, "shifts": [{"from": "the substrate's own line", "eV": {"r²SCAN": 0.46, "HSE06": 0.5, "PBEsol": 0.43}, "initial-state_part_in_r²SCAN_eV": 0.24, "final-state_part_in_r²SCAN_eV": 0.22}], "in_r²SCAN": {"bader_charge_without_and_with_the_hole_e": [-1.29, -0.82], "correction_for_the_hole's_images_already_included_eV": 3.2}}, {"line": "Ti 2p3/2", "atom": "Ti6", "which_is": "surface Ti bonded to 5 O, and to Cl of the species", "atoms_like_it_with_itself": 3, "bond_lengths_ang": {"O": [1.84, 1.86, 1.94, 1.95, 2.06], "species Cl": [2.73]}, "height_over_the_clean_face's_outermost_heavy_atom_ang": -0.7, "doubt": "Its energy was slow to settle, probably as electrons drifted into a level that the hole pulls down. So every functional's value may include some or all of that transfer, and a measured line may be split, or lie higher. ", "binding_energy_eV": {"r²SCAN": 463.44, "HSE06": 463.72, "PBEsol": 463.02}, "shifts": [{"from": "the substrate's own line", "eV": {"r²SCAN": 0.04, "HSE06": 0.02, "PBEsol": 0.04}, "initial-state_part_in_r²SCAN_eV": -0.04, "final-state_part_in_r²SCAN_eV": 0.08}], "in_r²SCAN": {"bader_charge_without_and_with_the_hole_e": [2.29, 2.07], "range_of_the_like_atoms'_initial-state_shifts_from_this_one_eV": [-0.2, 0.04], "correction_for_the_hole's_images_already_included_eV": 3.15}}, {"line": "O 1s", "atom": "O7", "which_is": "surface O bonded to 2 Ti, and to Hf of the species", "atoms_like_it_with_itself": 2, "bond_lengths_ang": {"Ti": [1.9, 1.97], "species Hf": [2.07]}, "height_over_the_clean_face's_outermost_heavy_atom_ang": 0.0, "binding_energy_eV": {"r²SCAN": 535.8, "HSE06": 535.88, "PBEsol": 535.88}, "shifts": [{"from": "the substrate's own line", "eV": {"r²SCAN": 0.21, "HSE06": 0.24, "PBEsol": 0.21}, "initial-state_part_in_r²SCAN_eV": -0.04, "final-state_part_in_r²SCAN_eV": 0.25}], "in_r²SCAN": {"bader_charge_without_and_with_the_hole_e": [-1.19, -0.76], "range_of_the_like_atoms'_initial-state_shifts_from_this_one_eV": [0.0, 0.28], "correction_for_the_hole's_images_already_included_eV": 3.21}}], "agreement_of_the_functionals": {"shifts_whose_sign_they_agree_on": 6, "shifts_whose_sign_they_disagree_on": 0, "other_shifts_within_0.1_eV_of_zero_in_one_or_more": 1, "their_mean_span": "0.05 eV, or 3% of the shifts' mean size"}, "clean_face's_top_atoms'_binding_energies_in_r²SCAN_eV": ["O bonded to 2 Ti, 0.0 Å deep: 535.58", "Ti bonded to 5 O, 0.9 Å deep: 463.26", "O bonded to 3 Ti, 0.6 Å deep: 535.92", "Ti bonded to 6 O, 1.4 Å deep: 463.46", "O bonded to 3 Ti, 1.4 Å deep: 535.66", "O bonded to 3 Ti, 2.4 Å deep: 536.18"], "structure": {"about": "In Å, with z along the outward normal. The atoms with lines are numbered, and the rest of the species and the slab's nearest atoms follow.", "cell_ang": [[11.325, 0.0, 0.0], [0.0, 10.247, 0.0], [0.0, 0.0, 26.0]], "atoms": ["Hf1 0.00 0.00 0.00", "Cl2 3.69 2.81 0.58", "Cl3 -1.83 -1.75 0.63", "Cl4 1.12 -0.80 1.89", "O5 0.05 -1.64 -1.57", "Ti6 -0.05 3.79 -1.75", "O7 -1.71 0.42 -1.08", "Cl -0.05 2.39 0.60", "O -0.03 5.45 -0.96", "O -0.07 4.81 -3.30", "Ti -1.93 1.53 -2.61", "O 1.84 3.34 -1.80", "O -1.94 3.32 -1.75", "Ti -2.05 -1.37 -1.83", "Ti 1.95 -1.35 -2.03", "O 1.68 0.31 -1.08", "O -0.03 1.91 -2.57", "Ti -0.03 6.55 -2.40", "Ti 3.74 3.71 -1.45", "O -2.00 -0.37 -3.38", "O 1.83 7.00 -2.45", "O -1.90 -3.19 -2.41", "O -3.81 1.85 -2.49", "O 1.96 -0.35 -3.48", "Ti 1.87 1.59 -2.65", "O 3.71 5.47 -0.95", "O 5.65 3.31 -1.73", "O -3.87 -1.78 -1.76", "O 3.73 1.87 -2.48", "O -0.05 7.01 -4.46", "O -5.69 0.31 -1.09"]}, "run_times": ["the ground state of a slab in VASP, in PBEsol and then r²SCAN and then HSE06, with its answer to a field (149 atoms): 6,788 s on 16 vCPUs (AMD EPYC).", "a core hole of a slab in VASP, in PBEsol and then r²SCAN and then HSE06, 7 runs (149 atoms): 2,347 to 4,493 s each on 16 vCPUs (AMD EPYC)."]}